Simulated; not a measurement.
{"formula": "AgSbSBr2", "space_group": "Cmcm", "property": "Mössbauer parameters", "of": {"nucleus": "121Sb"}, "method": {"name": "r²SCAN+rVV10", "program": "dft", "known_error": "In our tests its isomer shifts missed 16 measured ones by 0.5 mm/s on average, and its quadrupole couplings missed 83 measured ones of various elements, three of them Sb's, by 10% in the median."}, "notes": ["The parameters are for atoms at rest. Velocities are for the γ ray of 37.13 keV. The coupling is eQVzz, for the ground level's tabulated quadrupole moment Q of −543 mb (Stone, IAEA, INDC(NDS)-0833, 2021).", "The isomer shift is against InSb, from the density at the nucleus by a straight line that is fitted to the measured shifts of 16 sites. In our tests that line put InSb itself at +0.47 mm/s, and not at zero. How well it ranks similar crystals hasn't been tested.", "Spin–orbit coupling is left out, which can move the gradients at and beside Sb. In our tests it moved some heavy elements' by next to nothing, and Bi's in Bi₂Se₃ by over half.", "Where the asymmetry is near 1, the signs and Vzz's axis say little.", "The remaining notes are on the crystal's structure and ground state.", "r²SCAN+rVV10 puts Cu's and Ag's filled d levels too high, so such a compound's gap is typically 1 to 2 eV too narrow, and can close."], "values": {"sites": {"Sb": {"isomer_shift_mm_per_s": -7.07, "quadrupole_coupling_mm_per_s": 6.42, "Vzz_1e21_V_per_m2": 14.6, "asymmetry": 0.99}}}, "structure": {"cell": {"a": 3.921, "b": 14.362, "c": 9.064}, "sites": [["Ag", "4a", 0, 0, 0], ["Sb", "4c", 0, 0.3072, 0.25], ["S", "4c", 0, 0.9232, 0.25], ["Br", "8f", 0, 0.35, 0.5586]], "relaxed_in": "r²SCAN+rVV10", "starting_structure": "a calculated one, made by putting other elements into a structure from the Materials Project or the Crystallography Open Database and relaxing it with the learned potential PET-OMat"}, "ground_state": {"method": "r²SCAN+rVV10", "program": "dft", "energy_above_hull_meV_per_atom": 28, "magnetic_order": "none"}, "notes_on_the_results": {"notes": ["At Sb the asymmetry is so near 1 that the quadrupole coupling and Vzz have no sign.", "By Löwdin's projections, Sb's valence shell holds 1.91 s and 2.27 p electrons, of which the p orbital along the axis of Vzz holds 0.71 electrons, and the two across it 0.78 each on average. These counts move charge from anions to cations, so they compare only between sites with like neighbours, and to about 0.03 electron. In our tests an imbalance of under 0.2 electron followed the gradient poorly. In a few test crystals an s electron was worth about −19 mm/s of shift, and a p electron +1."]}, "run_times": {"this_property": ["r²SCAN+rVV10 single point with electric field gradients (10 atoms, 160 k-points): 35 s on 4 vCPUs (Intel Xeon).", "r²SCAN+rVV10 single point (10 atoms, 160 k-points): 33 s on 4 vCPUs (Intel Xeon).", "Together these used 4.5 vCPU-minutes."]}}